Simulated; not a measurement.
{"formula": "Ru0.5Ge0.5O2", "space_group": "P4_2/mnm", "property": "random alloy", "of": {"alloy": "Ru1-xGexO2", "x": 0.5}, "method": {"name": "r²SCAN on a special quasirandom cell of 60 atoms, at 0 K and without the entropy of mixing", "program": "The DFT code, and icet 4.0 for the arrangement", "known_error": "We have no test on such alloys, and in our tests on six alloys of two metals, the mixing energy missed the measured or fitted one by 17 meV per atom on average, and by 48 in Cu–Au."}, "notes": ["In our tests on metals, r²SCAN made strong magnets' moments 14% too large on average, and gave moments to many that have no magnetic order, which can also shift a mixing energy.", "Without a U, r²SCAN's gap in a compound with moments on an open d shell can be several times too narrow, or missing.", "Spin–orbit coupling is left out, though it is strong on Ru, and can change or remove the moments, and with them the order and any gap.", "The distances are means over each shared site's 6 nearest atoms.", "Our list of phases has no other structure of this formula, so none was compared."], "values": {"mixing_energy_meV_per_atom": 25.8, "interaction_parameter_eV_per_shared_site": 0.309, "formation_energy_eV_per_atom": -1.48, "net_spin_moment_μB_per_atom": 0.0, "mean_sizes_of_spin_moments_in_atomic_spheres_μB": {"Ru": 0.96}, "density_g_per_cm3": 6.6, "volume_Å3_per_atom": 9.97, "volume_above_vegards_law_percent": 0.9, "mean_nearest_neighbour_distances_Å": {"Ru–O": 1.97, "Ge–O": 1.9}}, "structure": {"cell": {"a": 4.472, "c": 2.991}, "sites": [[{"Ru": 0.5, "Ge": 0.5}, "2a", 0, 0, 0], ["O", "4f", 0.305, 0.305, 0]], "relaxed_in": "r²SCAN", "starting_structure": "one between the relaxed RuO2 and GeO2, both begun in the structure of RuO2, which is a measured one from the Crystallography Open Database"}, "ground_state": {"method": "r²SCAN", "program": "dft", "energy_above_hull_meV_per_atom": 26}, "notes_on_the_results": {"notes": ["The cell has no gap in r²SCAN, so HSE06 wasn't run.", "The mixing energy takes the end members on the cell's own k-points, and would be 25.7 meV per atom with them on their usual meshes. In our tests on small cells of metals, the k-points left errors of up to 4 meV per atom in the mixing energy.", "The cell's spins were started in the antiferromagnetic order that was found for RuO2. No other start was tried, so a lower state may exist, and a real alloy's spins may be disordered. The mixing energy is taken from each end member's own lowest state, which for GeO2 has no moments.", "The structure is the supercell's average, in RuO2's symmetry, and the atoms lie up to 0.13 Å from its sites. A learned potential took the relaxation's first steps, and DFT finished it.", "The formation energy is relative to diamond Ge, hcp Ru and O₂ molecules."]}, "run_times": {"this_property": ["r²SCAN single point, 14 runs: from 2 s (6 atoms, 648 k-points) to 2.1 min (12 atoms, 216 k-points, spin-polarised, light settings) on 4 vCPUs (AMD EPYC), summing to 5.5 min.", "r²SCAN single point, 3 runs (spin-polarised): from 10 s (12 atoms, 216 k-points, light settings) to 40 min (60 atoms, 180 k-points) on 16 vCPUs (AMD EPYC), summing to 41 min.", "r²SCAN relaxation, 4 runs (6 atoms): from 2 s (175 k-points, 2 steps) to 14 s (588 k-points, 6 steps) on 4 vCPUs (AMD EPYC), summing to 23 s.", "r²SCAN relaxation (6 atoms, 588 k-points, spin-polarised, 5 steps): 38 s on 16 vCPUs (AMD EPYC).", "r²SCAN relaxation (60 atoms, 80 k-points, spin-polarised, 7 steps): 2.0 h on 32 vCPUs (Intel Xeon).", "r²SCAN single point with band energies (6 atoms, 1,408 k-points, bands at 527 k-points, spin-polarised): 19 s on 16 vCPUs (AMD EPYC).", "r²SCAN single point with band energies, 2 runs (6 atoms, 160 k-points): 1 s (bands at 3 k-points) and 2 s (bands at 118 k-points) on 4 vCPUs (AMD EPYC).", "The learned potential PET-MAD, first guess at the structure, which DFT may not use (6 atoms): 15 s on 4 vCPUs (Intel Xeon).", "The learned potential PET-OMat, relaxations of the shaken end members, with the choice of their supercell (60 atoms): 23 s on 4 vCPUs (Intel Xeon).", "icet and the learned potential PET-OMat, search for a special quasirandom structure, and its relaxation to start DFT from (60 atoms): 22 s on 4 vCPUs (Intel Xeon).", "r²SCAN relaxation, with its SCF unconverged (60 atoms, 80 k-points, spin-polarised): 47 min on 16 vCPUs (AMD EPYC).", "Together these used 87 vCPU-hours.", "Its runs, timed or not, include those on its pure end members."]}}